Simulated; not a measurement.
{"formula": "BaSnS3", "space_group": "Pnma", "property": "point defect", "of": {"defect": "S vacancy", "site": ["S", "4c", 0.3387, 0.25, 0.5025]}, "method": {"name": "r²SCAN+rVV10 supercell at one k-point, searched from several starting structures in PBEsol, corrected for its size, and set against HSE06's band edges", "program": "VASP 6.6.1, with our DFT code for the band edges and the permittivity, and pydefect 0.10.1 for the correction", "known_error": "Seven anion vacancies' levels were 0.6 eV from measured ones on average; formation energies were 0.5 eV off for Schottky and Frenkel pairs, nearly all in halides, and a like calculation of neutral oxygen vacancies was 0.8 eV off."}, "notes": ["Charges from +2 to 0 were calculated, in a supercell of 80 atoms whose images lie 11.6 Å apart. There, at one mean-value k-point, away from Γ, VASP relaxed nine defect structures with PBEsol, and then, with r²SCAN+rVV10, the best at each charge that the defect held. A relaxation stops, often at its first step in the second functional, once it is predicted to gain under 4 meV more in the first or 8 meV in the second, and that gain is counted. One that runs out of steps may have up to 50 meV left. The size correction (after Kumagai and Oba) uses a static permittivity of 12 to 20 by axis. Of three sites it is on the one that is lowest at a charge of +2, by 0.11 and 0.48 eV in PBEsol. Its other charges were started only there, and on another site its levels may differ.", "The remaining notes are on the crystal's structure and ground state.", "The gap in r²SCAN+rVV10 is typically 20 to 30% too narrow, by our tests."], "caution": "Some of these results are doubtful; see the notes after them.", "structure": {"cell": {"a": 8.533, "b": 3.933, "c": 14.56}, "sites": [["Ba", "4c", 0.0775, 0.25, 0.174], ["Sn", "4c", 0.3322, 0.25, 0.9427], ["S", "4c", 0.21, 0.25, 0.7903], ["S", "4c", 0.3387, 0.25, 0.5025], ["S", "4c", 0.4719, 0.25, 0.1011]], "relaxed_in": "r²SCAN+rVV10", "starting_structure": "a calculated one from the Materials Project"}, "values": {"host_band_gap_eV": 1.69, "stable_charges": null, "transition_levels": [{"charges": "+2/+1", "above_valence_band_eV": null, "below_conduction_band_eV": null}, {"charges": "+1/0", "above_valence_band_eV": null, "below_conduction_band_eV": null}], "formation_energy_with_fermi_level_at_valence_band_top_eV": {"+2": -1.07, "+1": null, "0": 1.42}, "formation_energy_with_fermi_level_in_mid_gap_eV": null, "growth_for_these_energies": {"favours_the_defect": "most", "chemical_potentials_from_elements_at_0_K_eV": {"S": -0.71}, "in_equilibrium_with": ["solid Ba₂SnS₄ from the Materials Project", "solid BaSn₂S₃ from the Materials Project"]}, "opposite_growth": {"chemical_potentials_from_elements_at_0_K_eV": {"S": 0.0}, "in_equilibrium_with": ["elemental S"], "adds_to_formation_energy_eV": 0.71}, "unpaired_electrons": {"+2": 0, "+1": 1, "0": 0}}, "ground_state": {"method": "r²SCAN+rVV10", "program": "our DFT code", "energy_above_hull_meV_per_atom": 0, "magnetic_order": "none"}, "notes_on_the_results": {"notes": ["Aligned by the mean electrostatic potential, HSE06's valence-band top lies 0.37 eV below r²SCAN+rVV10's, and its conduction-band bottom 0.16 eV above r²SCAN+rVV10's, whose gap is 1.16 eV with the supercell's settings. These values leave out spin–orbit coupling, which hardly changes the ground state's gap. Unless it is said below, a deep level stays put while those edges move, so its depth changes by that edge's shift.", "The charges' crossing (+2/0) lies 1.24 eV above the valence-band top.", "At a charge of +2, its 2 nearest Sn (at first 2.60 Å away) move about 0.4 Å outwards. At a charge of 0, its 2 nearest Sn (at first 2.60 Å away) move by up to 0.4 Å outwards and 0.2 Å inwards. At a charge of +1 the defect has the localised electron. 33% of its orbital is on one Sn, with 48% in all on four S nearby. The Sn's 5 bonds to S, of 2.40 to 2.69 Å, lengthen by between 0.04 and 0.22 Å. The Sn moves 0.24 Å relative to those neighbours.", "The following capture's numbers are only for information, and aren't settled, since the energy of one of its two charges isn't. At a charge of +1 the defect can capture a hole from the valence-band top, which frees 1.14 eV. The atoms then move, by 4.2 amu^½ Å in mass-weighted distance, and give 0.68 eV to phonons, so the emission peaks at 0.45 eV. Of that relaxation, 0.12 eV is the correction for the cell's size, mostly for the ions' polarisation beyond it. The motion and its forces are only those within the cell. By the forces that set off that motion, the phonons' mean energy is 24 meV, and so the Huang–Rhys factor is 29. That makes the band 0.30 eV wide at half its height in the cold, and 0.46 eV at 300 K. The two states' parabolas cross 0.07 eV up, which is the classical barrier to capture without light. Any error in HSE06's gap passes into these energies.", "No run was made at a negative charge, since the search stops where PBEsol shows no level of the defect's own for more electrons, so such a state isn't ruled out.", "At a charge of +1 the electron is loosely trapped. In our tests such ones came out up to 1.1 eV deeper than in HSE06, so that charge's energy and levels aren't settled. That charge may be the lowest in mid-gap, so the energy there isn't settled.", "These numbers aren't settled, and are only for information. The charges that came out stable are +2, +1 and 0. With the Fermi level at the valence-band top, the formation energy came out at 0.07 eV at a charge of +1. A localised carrier's energy is from an orbital of the distorted cell without it, and moves with its band edge from r²SCAN to HSE06. Counted from the valence-band top, the runs put the level (+2/+1) at 1.14 eV and the level (+1/0) at 1.35 eV. In mid-gap the formation energy came out at 0.62 eV.", "With the Fermi level less than 0.53 eV above the valence-band top its energy is below zero, so it would form until it had pushed the Fermi level back."]}, "run_times": {"this_property": ["Our DFT code, r²SCAN single point, 2 runs (20 atoms): 16 s (20 k-points) and 21 s (84 k-points) on 4 vCPUs (AMD EPYC).", "Our DFT code, r²SCAN single point with band energies, 2 runs (20 atoms, 20 k-points): 7 s (bands at 25 k-points) and 12 s (bands at 46 k-points) on 16 vCPUs (AMD EPYC).", "Our DFT code, r²SCAN single point with band energies (20 atoms, 20 k-points, bands at 7 k-points): 9 s on 4 vCPUs (AMD EPYC).", "Our DFT code, HSE06 single point with band energies (20 atoms, 32 k-points, bands at 4 k-points): 2.7 min on 32 vCPUs (AMD EPYC).", "Our DFT code, r²SCAN single point with band energies (20 atoms, 42 k-points, bands at 4 k-points): 19 s on 4 vCPUs (AMD EPYC).", "Our DFT code, r²SCAN DFPT Γ-point phonons, permittivity and Born charges with their ground state (20 atoms, 48 k-points, further k-points of its own for the field's response): 87 s on 16 vCPUs (AMD EPYC).", "pydefect, finite-size charge corrections, 11 runs: 2 to 3 s each on 4 vCPUs, summing to 29 s.", "Its runs, timed or not, include those on the perfect crystal, and any on an element, but not those behind its hull of competing phases."]}}